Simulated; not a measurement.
{"formula": "NaSrP", "space_group": "P-62m", "property": "Seebeck coefficient against doping and temperature", "of": {"carriers": "electrons"}, "method": {"name": "Boltzmann equation at a constant relaxation time, on HSE06's bands with spin–orbit coupling, as our own script fitted them to its levels and r²SCAN's", "program": "The DFT code and BoltzTraP2 26.3.1", "known_error": "In our only tests with gaps over 1 eV in r²SCAN, on three oxides and TiCoSb, whose gaps reach 2.2 eV, it fell short of all 14 measured coefficients, typically by a third."}, "notes": ["BoltzTraP2 interpolated the bands from 69 k-points that symmetry leaves distinct, and misses further points near the edges by about 4 meV.", "Each mass is that of one parabolic band with as many electrons and the same conductivity or Seebeck coefficient.", "The values without an axis are for grains of all orientations side by side.", "While one sign of carrier conducts, the coefficient depends on how the relaxation time changes with energy, and not on its length. The second set of values has scattering in proportion to the density of states, which in doped crystals missed measurements by more, nearly always falling short, and sometimes had the wrong sign.", "Doping only moves the Fermi level in the static crystal's bands, which is crude at 10²¹ per cm³. Phonon drag and polarons are left out, and whether the crystal can be so doped or so heated isn't calculated.", "The remaining notes are on the crystal's structure and ground state.", "The gap in r²SCAN+rVV10 is typically 20 to 30% too narrow, by our tests."], "caution": "Some of these results are doubtful; see the notes after them.", "structure": {"cell": {"a": 7.631, "c": 4.47}, "sites": [["Na", "3f", 0.2417, 0, 0], ["Sr", "3g", 0.5848, 0, 0.5], ["P", "1b", 0, 0, 0.5], ["P", "2c", "1/3", "2/3", 0]], "relaxed_in": "r²SCAN+rVV10", "starting_structure": "a calculated one from the Materials Project"}, "values": {"net_doping_per_cm3": [1e+18, 1e+19, 1e+20, 1e+21], "seebeck_coefficient_microvolt_per_K": {"300 K": [-321, -149, -68, null], "600 K": [-447, -261, -128, null], "900 K": [-533, -340, -179, -72]}, "seebeck_coefficient_with_scattering_by_density_of_states_microvolt_per_K": {"300 K": [-251, -83, -19, null], "600 K": [-351, -165, -48, null], "900 K": [-422, -230, -81, 19]}, "seebeck_coefficient_by_axis_microvolt_per_K": {"a": {"300 K": [-308, -137, -71, null], "600 K": [-435, -251, -132, null], "900 K": [-530, -338, -185, -78]}, "c": {"300 K": [-331, -158, -67, null], "600 K": [-455, -267, -125, null], "900 K": [-534, -341, -175, -67]}}, "conductivity_over_relaxation_time_1e18_per_ohm_m_s": {"300 K": [0.11, 0.96, 7.3, null], "600 K": [0.087, 0.83, 7.0, null], "900 K": [0.075, 0.73, 6.5, 41]}, "conductivity_over_relaxation_time_by_axis_1e18_per_ohm_m_s": {"a": {"300 K": [0.071, 0.6, 3.9, null], "600 K": [0.052, 0.49, 3.9, null], "900 K": [0.043, 0.42, 3.7, 26]}, "c": {"300 K": [0.18, 1.7, 14, null], "600 K": [0.16, 1.5, 13, null], "900 K": [0.14, 1.4, 12, 71]}}, "fermi_level_above_the_conduction_band_bottom_eV": {"300 K": [-0.03, 0.05, 0.21, null], "600 K": [-0.13, 0.0, 0.19, null], "900 K": [-0.26, -0.07, 0.15, 0.49]}, "conductivity_mass_in_electron_masses": {"300 K": [0.27, 0.29, 0.39, null], "600 K": [0.32, 0.34, 0.4, null], "900 K": [0.38, 0.38, 0.43, 0.69]}, "seebeck_mass_in_electron_masses": {"300 K": [0.26, 0.28, 0.5, null], "600 K": [0.35, 0.37, 0.53, null], "900 K": [0.45, 0.47, 0.57, 0.82]}, "highest_power_factor_over_relaxation_time_1e10_W_per_m_K2_s": {"300 K": 3.8, "600 K": 13, "900 K": 25}, "doping_at_that_power_factor_per_cm3": {"300 K": 3e+20, "600 K": 3e+20, "900 K": 4e+20}, "seebeck_coefficient_at_that_power_factor_microvolt_per_K": {"300 K": -48, "600 K": -86, "900 K": -113}, "with_a_coefficient_of_at_least_100_microvolt_per_K": {"highest_power_factor_over_relaxation_time_1e10_W_per_m_K2_s": {"300 K": 2.4, "600 K": 13}, "doping_at_that_power_factor_per_cm3": {"300 K": 3e+19, "600 K": 2e+20}, "seebeck_coefficient_at_that_power_factor_microvolt_per_K": {"300 K": -100, "600 K": -101}}, "gap_of_these_bands_eV": 2.03}, "ground_state": {"method": "r²SCAN+rVV10", "program": "dft", "energy_above_hull_meV_per_atom": 0, "magnetic_order": "none"}, "notes_on_the_results": {"notes": ["The bands are r²SCAN's, corrected by a fit to HSE06's own levels at 51 k-points. Near the edges the fit misses a point that is left out of it by about 19 meV, on average.", "The bands have a gap of 2.03 eV, against a gap of 1.78 eV in r²SCAN with spin–orbit coupling.", "Within 0.3 eV of their bottom, the conduction bands have minima at Γ (one valley) and at Γ (one valley, 0.19 eV higher).", "A null Seebeck coefficient at one doping is where the Fermi level would lie over 0.5 eV beyond the gap, which wasn't calculated.", "The highest power factor is sought among the dopings of 10¹⁷ to 10²¹ per cm³ that give the coefficient the carriers' own sign, and leave the Fermi level within 0.5 eV of the gap. At 300 and 600 K its coefficient is under 100 μV/K in size, so the carriers' own conduction of heat would leave a poor thermoelectric."]}, "run_times": {"this_property": ["r²SCAN single point, 2 runs (9 atoms): 6 s (45 k-points) and 9 s (225 k-points) on 4 vCPUs (AMD EPYC).", "r²SCAN single point with band energies, 2 runs (9 atoms, 45 k-points): 6 s (bands at 3 k-points) and 13 s (bands at 47 k-points) on 4 vCPUs (AMD EPYC).", "r²SCAN+SOC single point with band energies, 3 runs (9 atoms, 45 k-points): from 11 s (bands at 25 k-points) to 19 s (bands at 51 k-points) on 16 vCPUs (AMD EPYC), summing to 44 s.", "r²SCAN+SOC single point with band energies, 3 runs (9 atoms, 45 k-points): from 13 s (bands at 3 k-points) to 21 s (bands at 9 k-points) on 4 vCPUs (AMD EPYC), summing to 51 s.", "Gaussian-process model of a hybrid's correction to the bands, 4 runs: 1 to 3 s each on 4 vCPUs (AMD EPYC), summing to 8 s.", "HSE06+SOC single point with band energies, 3 runs (9 atoms, 45 k-points, light settings): from 2.1 min (bands at 12 k-points) to 3.3 min (bands at 18 k-points) on 16 vCPUs (AMD EPYC), summing to 7.6 min.", "BoltzTraP2, band interpolation and Boltzmann transport (9 atoms, 20 bands, 69 irreducible k-points): 18 s on 4 vCPUs (AMD EPYC).", "BoltzTraP2, band interpolation and search for valleys (9 atoms, 20 bands, 69 irreducible k-points): 13 s on 4 vCPUs (AMD EPYC).", "Together these used 2.4 vCPU-hours."]}}